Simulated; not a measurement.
{"series": "Responses to fields and strains: Fluorite oxides with 2 uncompensated anion vacancies, in a cell of 32 formula units, as a (001) film at 0% strain", "what_changes": "the host", "about": "These values are gathered from the members' own records, and the series may have further members that aren't given here. A pair of members is compared in the methods that have both. The methods disagree on it if two put it in opposite orders, each by more than any stated margin, and it's otherwise too close to tell if one is within that margin. Signs are counted likewise. A percentage is null where the mean size is within the margin. Agreement between methods doesn't show that they're right.", "quantities": [{"quantity": "the polar phase's static permittivity normal to the film", "methods_and_checks": ["DFT, for one domain at 0 K, from structures that the learned potential PET-MAD proposed. Each functional has its own relaxations. Against measurements, the static permittivity of stress-free cells in r²SCAN+rVV10 had errors of −31 to +145% (8 values) in HfO2 and its alloys and −11 to +27% (6 values) in ZrO2 and its alloys."], "members": [{"member": "Hf0.5Zr0.5O2", "r²SCAN+rVV10": 23.6, "r²SCAN": 24.3, "PBEsol": 24.4, "LDA": 22.9}, {"member": "HfO2", "r²SCAN+rVV10": 21.5, "r²SCAN": 22.1, "PBEsol": 22.4, "LDA": 21.1}, {"member": "ZrO2", "r²SCAN+rVV10": 26.5, "r²SCAN": 27.4, "PBEsol": 27.1, "LDA": 25.3}], "agreement": {"margin": 0.3, "all methods": {"on_each_member's_sign": {"agree": 3, "disagree": 0}, "on_each_pair's_order": {"agree": 3, "disagree": 0}}, "r²SCAN against r²SCAN+rVV10": {"on_each_member's_sign": {"agree": 3, "disagree": 0}, "on_each_pair's_order": {"agree": 3, "disagree": 0}, "mean_difference": 0.733, "mean_absolute_difference_as_percent_of_the_mean_size": 3.1, "mean_absolute_difference_in_changes_between_members_as_percent_of_their_mean_size": 6.0}, "PBEsol against r²SCAN+rVV10": {"on_each_member's_sign": {"agree": 3, "disagree": 0}, "on_each_pair's_order": {"agree": 3, "disagree": 0}, "mean_difference": 0.767, "mean_absolute_difference_as_percent_of_the_mean_size": 3.2, "mean_absolute_difference_in_changes_between_members_as_percent_of_their_mean_size": 6.0}, "LDA against r²SCAN+rVV10": {"on_each_member's_sign": {"agree": 3, "disagree": 0}, "on_each_pair's_order": {"agree": 3, "disagree": 0}, "mean_difference": -0.767, "mean_absolute_difference_as_percent_of_the_mean_size": 3.2, "mean_absolute_difference_in_changes_between_members_as_percent_of_their_mean_size": 16.0}}}, {"quantity": "the polar phase's e33, in C/m²", "methods_and_checks": ["DFT, for one domain at 0 K, from structures that the learned potential PET-MAD proposed. Each functional has its own relaxations. Signs are for an axis along the polarisation, as counted from the fluorite structure. This quantity wasn't checked against measurements in HfO2 or ZrO2."], "members": [{"member": "Hf0.5Zr0.5O2", "r²SCAN+rVV10": -1.84, "r²SCAN": -1.66, "PBEsol": -1.76, "LDA": -1.97}, {"member": "HfO2", "r²SCAN+rVV10": -1.65, "r²SCAN": -1.49, "PBEsol": -1.59, "LDA": -1.76}, {"member": "ZrO2", "r²SCAN+rVV10": -2.03, "r²SCAN": -1.82, "PBEsol": -1.92, "LDA": -2.17}], "agreement": {"margin": 0.015, "all methods": {"on_each_member's_sign": {"agree": 3, "disagree": 0}, "on_each_pair's_order": {"agree": 3, "disagree": 0}}, "r²SCAN against r²SCAN+rVV10": {"on_each_member's_sign": {"agree": 3, "disagree": 0}, "on_each_pair's_order": {"agree": 3, "disagree": 0}, "mean_difference": 0.183, "mean_absolute_difference_as_percent_of_the_mean_size": 10.0, "mean_absolute_difference_in_changes_between_members_as_percent_of_their_mean_size": 13.2}, "PBEsol against r²SCAN+rVV10": {"on_each_member's_sign": {"agree": 3, "disagree": 0}, "on_each_pair's_order": {"agree": 3, "disagree": 0}, "mean_difference": 0.0833, "mean_absolute_difference_as_percent_of_the_mean_size": 4.5, "mean_absolute_difference_in_changes_between_members_as_percent_of_their_mean_size": 13.2}, "LDA against r²SCAN+rVV10": {"on_each_member's_sign": {"agree": 3, "disagree": 0}, "on_each_pair's_order": {"agree": 3, "disagree": 0}, "mean_difference": -0.127, "mean_absolute_difference_as_percent_of_the_mean_size": 6.9, "mean_absolute_difference_in_changes_between_members_as_percent_of_their_mean_size": 7.9}}}, {"quantity": "the polar phase's d33 with its plane clamped, in pm/V", "methods_and_checks": ["DFT, for one domain at 0 K, from structures that the learned potential PET-MAD proposed. Each functional has its own relaxations. Signs are for an axis along the polarisation, as counted from the fluorite structure. This quantity wasn't checked against measurements in HfO2 or ZrO2."], "members": [{"member": "Hf0.5Zr0.5O2", "r²SCAN+rVV10": -5.23, "r²SCAN": -4.61, "PBEsol": -5.19, "LDA": -5.76}, {"member": "HfO2", "r²SCAN+rVV10": -4.4, "r²SCAN": -3.91, "PBEsol": -4.44, "LDA": -4.83}, {"member": "ZrO2", "r²SCAN+rVV10": -6.07, "r²SCAN": -5.28, "PBEsol": -5.93, "LDA": -6.64}], "agreement": {"margin": 0.05, "all methods": {"on_each_member's_sign": {"agree": 3, "disagree": 0}, "on_each_pair's_order": {"agree": 3, "disagree": 0}}, "r²SCAN against r²SCAN+rVV10": {"on_each_member's_sign": {"agree": 3, "disagree": 0}, "on_each_pair's_order": {"agree": 3, "disagree": 0}, "mean_difference": 0.633, "mean_absolute_difference_as_percent_of_the_mean_size": 12.1, "mean_absolute_difference_in_changes_between_members_as_percent_of_their_mean_size": 18.0}, "PBEsol against r²SCAN+rVV10": {"on_each_member's_sign": {"agree": 3, "disagree": 0}, "on_each_pair's_order": {"agree": 3, "disagree": 0}, "mean_difference": 0.0467, "mean_absolute_difference_as_percent_of_the_mean_size": 1.4, "mean_absolute_difference_in_changes_between_members_as_percent_of_their_mean_size": 10.8}, "LDA against r²SCAN+rVV10": {"on_each_member's_sign": {"agree": 3, "disagree": 0}, "on_each_pair's_order": {"agree": 3, "disagree": 0}, "mean_difference": -0.51, "mean_absolute_difference_as_percent_of_the_mean_size": 9.7, "mean_absolute_difference_in_changes_between_members_as_percent_of_their_mean_size": 8.4}}}, {"quantity": "the tetragonal phase's static permittivity normal to the film, with its fourfold axis in the film's plane", "methods_and_checks": ["DFT, for one domain at 0 K, from structures that the learned potential PET-MAD proposed. Each functional has its own relaxations. Against measurements, the static permittivity of stress-free cells in r²SCAN+rVV10 had errors of −31 to +145% (8 values) in HfO2 and its alloys and −11 to +27% (6 values) in ZrO2 and its alloys."], "members": [{"member": "Hf0.5Zr0.5O2", "r²SCAN+rVV10": 92.8, "r²SCAN": 115.7, "PBEsol": 105.0, "LDA": 76.0}, {"member": "HfO2", "note": "In r²SCAN and PBEsol the tetragonal cell has distorted with the cell's own period, and only 0% of the Hf and Zr that could have eight bonds keep them. That can halve its permittivity. The other methods are in a less distorted form.", "r²SCAN+rVV10": 117.6, "r²SCAN": 24.7, "PBEsol": 24.8, "LDA": 93.1}, {"member": "ZrO2", "r²SCAN+rVV10": 68.3, "r²SCAN": 78.2, "PBEsol": 76.8, "LDA": 59.7}], "agreement": {"margin": 0.8, "all methods": {"on_each_member's_sign": {"agree": 3, "disagree": 0}, "on_each_pair's_order": {"agree": 1, "disagree": 2}}, "r²SCAN against r²SCAN+rVV10": {"on_each_member's_sign": {"agree": 3, "disagree": 0}, "on_each_pair's_order": {"agree": 1, "disagree": 2}, "mean_difference": -20.0, "mean_absolute_difference_as_percent_of_the_mean_size": 45.1, "mean_absolute_difference_in_changes_between_members_as_percent_of_their_mean_size": 234.9}, "PBEsol against r²SCAN+rVV10": {"on_each_member's_sign": {"agree": 3, "disagree": 0}, "on_each_pair's_order": {"agree": 1, "disagree": 2}, "mean_difference": -24.0, "mean_absolute_difference_as_percent_of_the_mean_size": 40.7, "mean_absolute_difference_in_changes_between_members_as_percent_of_their_mean_size": 213.0}, "LDA against r²SCAN+rVV10": {"on_each_member's_sign": {"agree": 3, "disagree": 0}, "on_each_pair's_order": {"agree": 3, "disagree": 0}, "mean_difference": -16.6, "mean_absolute_difference_as_percent_of_the_mean_size": 17.9, "mean_absolute_difference_in_changes_between_members_as_percent_of_their_mean_size": 32.3}}}, {"quantity": "the monoclinic phase's static permittivity normal to the film, with its long axis (when stress-free) along the film's normal and its twofold axis in the film's plane", "methods_and_checks": ["DFT, for one domain at 0 K, from structures that the learned potential PET-MAD proposed. Each functional has its own relaxations. Against measurements, the static permittivity of stress-free cells in r²SCAN+rVV10 had errors of −31 to +145% (8 values) in HfO2 and its alloys and −11 to +27% (6 values) in ZrO2 and its alloys."], "members": [{"member": "Hf0.5Zr0.5O2", "r²SCAN+rVV10": 15.7, "r²SCAN": 16.0, "PBEsol": 16.4, "LDA": 15.6}, {"member": "HfO2", "r²SCAN+rVV10": 14.7, "r²SCAN": 15.0, "PBEsol": 15.4, "LDA": 14.7}, {"member": "ZrO2", "note": "Its own record lists a doubt. In LDA the monoclinic phase's gap is under 0.6 eV, where a functional's error in the gap can weigh heavily on the responses.", "r²SCAN+rVV10": 16.6, "r²SCAN": 16.9, "PBEsol": 17.3, "LDA": 16.5}], "agreement": {"margin": 0.2, "all methods": {"on_each_member's_sign": {"agree": 3, "disagree": 0}, "on_each_pair's_order": {"agree": 3, "disagree": 0}}, "r²SCAN against r²SCAN+rVV10": {"on_each_member's_sign": {"agree": 3, "disagree": 0}, "on_each_pair's_order": {"agree": 3, "disagree": 0}, "mean_difference": 0.3, "mean_absolute_difference_as_percent_of_the_mean_size": 1.9, "mean_absolute_difference_in_changes_between_members_as_percent_of_their_mean_size": 0.0}, "PBEsol against r²SCAN+rVV10": {"on_each_member's_sign": {"agree": 3, "disagree": 0}, "on_each_pair's_order": {"agree": 3, "disagree": 0}, "mean_difference": 0.7, "mean_absolute_difference_as_percent_of_the_mean_size": 4.5, "mean_absolute_difference_in_changes_between_members_as_percent_of_their_mean_size": 0.0}, "LDA against r²SCAN+rVV10": {"on_each_member's_sign": {"agree": 3, "disagree": 0}, "on_each_pair's_order": {"agree": 3, "disagree": 0}, "mean_difference": -0.0667, "mean_absolute_difference_as_percent_of_the_mean_size": 0.4, "mean_absolute_difference_in_changes_between_members_as_percent_of_their_mean_size": 5.3}}}]}